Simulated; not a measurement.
{"material": "amorphous P₀.₆Hf₀.₄O₂.₃ on 4H-SiC", "family": "amorphous insulators on GaN and silicon carbide", "design": {"channel": "4H-SiC", "host": "P", "guest": "Hf", "share": 0.4, "nitrogen": 0}, "what": "one cell of amorphous P₀.₆Hf₀.₄O₂.₃", "formula": "Hf12O69P18", "method": "Quenched from the melt with the learned potential PET-MAD, which also gave the vibrations, and relaxed with its cell in r²SCAN (our DFT code). The gap with vibrations is from one snapshot, so its difference from the gap at rest is noisy. A gap is at Γ. It passes over one filled level for every 20 anions, and up to as many empty ones that are spread over fewer than ten atoms. The optical permittivity is from r²SCAN in VASP.", "check_against_measurements": {"summary": "Barriers for holes were compared with 18 photoemission values from three groups, mostly of simple oxides on GaN. A change of insulator within one group's values was 0.63 eV off, against 1.03 eV for predicting no change, but among the metal oxides alone it was hardly better than predicting no change. Barriers for electrons failed the same check (1.6 eV off, no better than no change), and oxynitrides, the interface's own dipole and the other properties are unchecked.", "properties": {"barrier for holes": {"bar": "missed, with an error in a change of 0.63 eV, where 0.5 was allowed and predicting no change gives 1.03", "least_change_taken_as_resolved": "0.65 eV"}}, "failed": {"barrier for electrons": "an error in a change of 1.63 eV, against a bar of 0.50 and 1.60 for predicting no change"}}, "known_limit": "Against 12 measured cases on GaN and SiC, ten of this method's conduction edges were within about 0.8 eV, as often high as low. MgO's was about 3 eV too low, and that of an oxide of Al and Ti 1.5 eV too high. So a change in the barrier for electrons between insulators was no better than predicting none.", "caveats": ["By our own rule, a cell is partly crystallised if its cations' strongest Bragg peak is over half a perfect crystal's. Glassy ones have 0.15 to 0.4 of it, and some lie between.", "The hybrid's gaps of these glasses can miss those of real films by about 2 eV either way. Silica's is 9.9 eV against a measured 8.9 (Afanas'ev and Stesmans, 2000), and MgO's barriers on GaN are 2.3 eV for holes and 0.1 for electrons, against a measured 1.2 and 2.8 (Supardan and colleagues, 2019)."], "quench_ps": 13.8, "partly_crystallised": false, "density_g_cm3": 4.197, "optical_permittivity_zz": 2.597, "gap_ev": {"r2scan": 5.642, "hse06": 6.215, "dielectric_dependent_pbe0": 8.373, "dielectric_dependent_pbe0_with_vibrations": 8.601}, "cations": {"Hf": {"anions_around": 5.917, "median_bond_angstrom": 2.104}, "P": {"anions_around": 3.944, "median_bond_angstrom": 1.523}}, "largest_force_left_ev_angstrom": 0.025, "structure_from_learned_potential": {"lattice_angstrom": [[11.596, 0.0, 0.0], [0.0, 11.596, 0.0], [0.0, 0.0, 11.596]], "sites_fractional": [["O", 0.0108, 0.9802, 0.5931], ["P", 0.014, 0.8277, 0.0533], ["O", 0.9414, 0.2734, 0.9774], ["O", 0.5704, 0.8755, 0.8914], ["P", 0.8039, 0.506, 0.0315], ["O", 0.814, 0.0906, 0.6241], ["O", 0.0228, 0.4841, 0.4991], ["P", 0.1017, 0.4028, 0.7728], ["O", 0.5911, 0.1313, 0.7637], ["O", 0.2618, 0.6289, 0.0932], ["Hf", 0.6975, 0.0441, 0.2906], ["O", 0.8046, 0.8595, 0.7628], ["O", 0.7167, 0.5216, 0.9365], ["O", 0.5196, 0.1284, 0.2221], ["O", 0.9827, 0.6811, 0.4206], ["Hf", 0.2398, 0.6669, 0.7084], ["Hf", 0.429, 0.9468, 0.9446], ["P", 0.0226, 0.2926, 0.2362], ["O", 0.1548, 0.8137, 0.0556], ["P", 0.4707, 0.6134, 0.7048], ["O", 0.6085, 0.5494, 0.187], ["O", 0.2751, 0.2517, 0.5194], ["O", 0.9339, 0.4928, 0.9949], ["Hf", 0.9016, 0.7942, 0.3226], ["O", 0.9357, 0.6209, 0.6241], ["O", 0.4533, 0.1141, 0.5957], ["O", 0.6066, 0.7407, 0.1175], ["O", 0.3513, 0.0315, 0.3243], ["O", 0.5954, 0.2956, 0.9043], ["O", 0.9792, 0.7795, 0.1739], ["O", 0.9219, 0.3478, 0.2875], ["O", 0.596, 0.948, 0.6447], ["Hf", 0.2601, 0.1879, 0.3654], ["O", 0.2109, 0.841, 0.712], ["O", 0.0125, 0.9167, 0.3861], ["O", 0.739, 0.5211, 0.4975], ["O", 0.9766, 0.3849, 0.7374], ["O", 0.4824, 0.1188, 0.954], ["O", 0.9968, 0.9592, 0.0643], ["O", 0.7913, 0.9214, 0.3386], ["P", 0.031, 0.0154, 0.4695], ["Hf", 0.301, 0.1957, 0.6705], ["Hf", 0.9033, 0.9909, 0.7463], ["O", 0.7247, 0.1456, 0.4306], ["O", 0.8015, 0.6192, 0.1061], ["O", 0.5517, 0.9416, 0.2948], ["P", 0.4494, 0.0064, 0.2429], ["O", 0.2109, 0.6878, 0.8849], ["P", 0.1862, 0.9493, 0.7822], ["P", 0.4419, 0.2475, 0.2238], ["O", 0.1443, 0.0733, 0.4424], ["O", 0.4152, 0.2526, 0.7944], ["O", 0.5469, 0.5424, 0.613], ["O", 0.3236, 0.215, 0.1809], ["O", 0.9621, 0.7677, 0.9557], ["O", 0.5173, 0.3243, 0.1513], ["O", 0.2585, 0.952, 0.8934], ["P", 0.3788, 0.585, 0.3422], ["Hf", 0.4452, 0.6421, 0.1185], ["O", 0.6863, 0.7046, 0.6104], ["O", 0.4049, 0.7157, 0.6493], ["O", 0.1452, 0.519, 0.7396], ["Hf", 0.904, 0.1039, 0.0468], ["O", 0.1331, 0.2885, 0.308], ["O", 0.4717, 0.5274, 0.0016], ["O", 0.3438, 0.5545, 0.4583], ["O", 0.8459, 0.2856, 0.5413], ["Hf", 0.8795, 0.4473, 0.5987], ["O", 0.3687, 0.7775, 0.0055], ["O", 0.4248, 0.9962, 0.7679], ["O", 0.7636, 0.401, 0.0979], ["O", 0.2108, 0.057, 0.7074], ["O", 0.9348, 0.1139, 0.4427], ["O", 0.4161, 0.963, 0.125], ["P", 0.0255, 0.6149, 0.5272], ["O", 0.746, 0.7014, 0.287], ["P", 0.0106, 0.378, 0.0042], ["O", 0.0598, 0.9556, 0.8171], ["P", 0.515, 0.0424, 0.6852], ["O", 0.007, 0.1759, 0.1756], ["O", 0.3719, 0.5394, 0.7476], ["O", 0.4262, 0.2745, 0.3507], ["O", 0.7459, 0.5092, 0.702], ["O", 0.0683, 0.3775, 0.1228], ["P", 0.8266, 0.1596, 0.514], ["P", 0.243, 0.7238, 0.0052], ["P", 0.6831, 0.5736, 0.6042], ["Hf", 0.6459, 0.8137, 0.7507], ["O", 0.4187, 0.7021, 0.3007], ["Hf", 0.5929, 0.4173, 0.0282], ["O", 0.5557, 0.6604, 0.7927], ["O", 0.7671, 0.0868, 0.1432], ["O", 0.8619, 0.0756, 0.8851], ["O", 0.1058, 0.4025, 0.9144], ["O", 0.1787, 0.3031, 0.7412], ["P", 0.5176, 0.2012, 0.8583], ["O", 0.1433, 0.6628, 0.5619], ["P", 0.687, 0.6571, 0.1805], ["O", 0.3822, 0.5067, 0.2392]]}, "structure_after_r2scan": {"lattice_angstrom": [[11.927, 0.391, 0.443], [0.391, 11.846, 0.076], [0.443, 0.076, 10.678]], "sites_fractional": [["O", 0.0121, 0.9529, 0.588], ["P", 0.0183, 0.848, 0.0478], ["O", 0.9255, 0.2664, 0.9845], ["O", 0.5667, 0.8743, 0.8585], ["P", 0.7721, 0.5088, 0.0251], ["O", 0.8281, 0.0766, 0.67], ["O", 0.0472, 0.5119, 0.471], ["P", 0.1196, 0.386, 0.7626], ["O", 0.5997, 0.1276, 0.7308], ["O", 0.2668, 0.6515, 0.127], ["Hf", 0.6867, 0.0347, 0.3548], ["O", 0.8082, 0.8418, 0.7544], ["O", 0.7005, 0.5204, 0.9158], ["O", 0.5205, 0.1202, 0.2221], ["O", 0.9705, 0.7105, 0.4489], ["Hf", 0.2556, 0.6501, 0.6995], ["Hf", 0.4339, 0.9495, 0.9343], ["P", 0.0074, 0.3027, 0.2647], ["O", 0.1521, 0.8164, 0.0382], ["P", 0.4908, 0.6196, 0.6791], ["O", 0.5939, 0.6025, 0.2454], ["O", 0.2553, 0.2334, 0.5188], ["O", 0.8994, 0.4822, 0.9805], ["Hf", 0.8915, 0.8064, 0.3339], ["O", 0.93, 0.5924, 0.6415], ["O", 0.4748, 0.1189, 0.5492], ["O", 0.5929, 0.7538, 0.099], ["O", 0.3533, 0.027, 0.3338], ["O", 0.5947, 0.2891, 0.8752], ["O", 0.9698, 0.7792, 0.1595], ["O", 0.9323, 0.3575, 0.3675], ["O", 0.609, 0.9493, 0.6024], ["Hf", 0.2477, 0.1757, 0.3536], ["O", 0.2201, 0.8251, 0.7292], ["O", 0.0001, 0.9295, 0.3547], ["O", 0.7743, 0.5265, 0.4405], ["O", 0.013, 0.3753, 0.698], ["O", 0.4964, 0.1124, 0.945], ["O", 0.0102, 0.9729, 0.0875], ["O", 0.7824, 0.9181, 0.4146], ["P", 0.0232, 0.0082, 0.4602], ["Hf", 0.3113, 0.171, 0.6666], ["Hf", 0.9174, 0.9557, 0.7766], ["O", 0.7228, 0.1482, 0.4834], ["O", 0.7743, 0.6204, 0.098], ["O", 0.5533, 0.9391, 0.3203], ["P", 0.4605, 0.0017, 0.252], ["O", 0.2308, 0.659, 0.8949], ["P", 0.2003, 0.9465, 0.774], ["P", 0.4357, 0.234, 0.209], ["O", 0.131, 0.0644, 0.4201], ["O", 0.4192, 0.2465, 0.7808], ["O", 0.5688, 0.5599, 0.5631], ["O", 0.3303, 0.1957, 0.1567], ["O", 0.9667, 0.8257, 0.9286], ["O", 0.5082, 0.3119, 0.1299], ["O", 0.2718, 0.9668, 0.8859], ["P", 0.3574, 0.5981, 0.3825], ["Hf", 0.4451, 0.6598, 0.1428], ["O", 0.7138, 0.6988, 0.5682], ["O", 0.4123, 0.7161, 0.6298], ["O", 0.1809, 0.4909, 0.7344], ["Hf", 0.8953, 0.103, 0.0767], ["O", 0.1298, 0.2889, 0.2923], ["O", 0.4745, 0.5393, 0.0241], ["O", 0.3072, 0.5649, 0.5058], ["O", 0.8433, 0.2753, 0.5897], ["Hf", 0.9022, 0.4333, 0.5534], ["O", 0.3671, 0.781, 0.9982], ["O", 0.4326, 0.0161, 0.741], ["O", 0.7239, 0.413, 0.1054], ["O", 0.231, 0.0306, 0.6668], ["O", 0.9297, 0.1128, 0.4603], ["O", 0.4401, 0.9498, 0.1283], ["P", 0.0215, 0.6235, 0.5425], ["O", 0.7412, 0.7533, 0.265], ["P", 0.9798, 0.3735, 0.0052], ["O", 0.0793, 0.9811, 0.8189], ["P", 0.5301, 0.0481, 0.6486], ["O", 0.9683, 0.1957, 0.2128], ["O", 0.4082, 0.5384, 0.7371], ["O", 0.4012, 0.2705, 0.3412], ["O", 0.7486, 0.4911, 0.6592], ["O", 0.0104, 0.3906, 0.1419], ["P", 0.8278, 0.1544, 0.5578], ["P", 0.2516, 0.7235, 0.0104], ["P", 0.705, 0.5706, 0.5577], ["Hf", 0.6623, 0.8104, 0.7135], ["O", 0.3793, 0.7162, 0.34], ["Hf", 0.58, 0.4124, 0.0015], ["O", 0.5728, 0.6651, 0.764], ["O", 0.7708, 0.0663, 0.1971], ["O", 0.8549, 0.0501, 0.9186], ["O", 0.0833, 0.396, 0.9172], ["O", 0.1931, 0.2766, 0.7631], ["P", 0.5228, 0.1952, 0.8385], ["O", 0.1204, 0.6772, 0.5944], ["P", 0.6716, 0.688, 0.1848], ["O", 0.3906, 0.5182, 0.2782]]}, "run_times": ["r²SCAN and HSE06 on the channel's crystal in our DFT code (8 atoms): 8 s on 16 vCPUs (Intel Xeon).", "melt, quench and vibrations of the glass with PET-MAD, 6 runs (99 atoms): 1,644 to 2,021 s each on 4 vCPUs (AMD EPYC).", "r²SCAN relaxation of the glass in our DFT code, 6 runs (99 atoms): 142 to 767 s each on 16 vCPUs (AMD EPYC, Intel Xeon).", "levels of the glass in our DFT code, once with HSE06 and twice with dielectric-dependent PBE0, 6 runs (99 atoms): 315 to 812 s each on 16 vCPUs (AMD EPYC, Intel Xeon).", "melt and quench of the insulator on the channel with PET-MAD, 10 runs (279 atoms): 966 to 2,751 s each on 16 vCPUs (AMD EPYC, Intel Xeon).", "r²SCAN relaxation of the stack in our DFT code, 10 runs (375 atoms): 264 to 653 s each on 16 vCPUs (AMD EPYC, Intel Xeon)."]}